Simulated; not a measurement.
{"material": "amorphous SiO₂/largely crystalline HfO₂ with an oxide layer of 50% Mg and 50% Sr", "family": "dipole layers between amorphous silica and largely crystalline hafnia", "design": {"dopant": "Mg", "codopant": "Sr", "share": 50}, "added_cations_1e14_per_cm2": {"Mg": 3.63, "Sr": 3.63}, "method": "Learned potentials made this structure. NEP89 quenched the two films, and PET-MAD relaxed them, and then, with every mass set to 25 u, melted the middle of the stack at 5000 K, held it at 3200 K for 4.5 ps, cooled it to 1400 K in 9 ps and then to 100 K, and relaxed it. r²SCAN in our DFT code at 500 eV (PAW, Γ point, dipole correction) then relaxed it for up to 12 steps, towards 0.12 eV/Å. Atoms tagged 0 stayed where the potentials put them, and those tagged 2 moved as one body. The undoped stacks' and crystalline oxides' values were calculated beforehand in our DFT code, with the same PAW files. A threshold shift is the vacuum step of a blank, which is the same stack with a layer of HfO₂, less this stack's.", "check_against_measurements": {"summary": "This method missed its check against measured shifts twice. At first, against the stack with no layer, only three of La, Al, Y, Mg and Sc had the right sign, where four were asked. The blank was brought in after that, and Ti, Ta, Sr and three lanthanides were tried, the last with Y standing in for them in the melt. Differences between layers were then 0.32 V off (root mean square), where 0.25 was allowed and predicting no change gives 0.44. Against the blank, ten of the 11 shifts were too negative, and two of the three measured as positive weren't reproduced. The most negative shift was about twice the largest reported for it, and for the four new elements with negative measured shifts, differences were no better than predicting none. So the check supports a large change's direction, and not its size. Most measured doses are unknown, and two values are inferred from abstracts. The other elements, and the gap, thickness and energy, are unchecked.", "properties": {"threshold shift": {"bar": "missed, with differences between layers 0.32 V off, where 0.25 was allowed and predicting no change gives 0.44, and two of three measured positive shifts not reproduced", "least_change_taken_as_resolved": "0.75 V"}}}, "limits": "There is no silicon channel, gate metal or fixed charge, and the layer was put at the interface by hand. The potentials have no explicit long-range electrostatics. PET-MAD's energies favour large dipoles more than r²SCAN's do, so it probably exaggerates differences between layers. The slab's free faces can set its gap. The melt's height is fixed by an assumed volume for each oxide, which the added thickness mostly repeats.", "zero_of_the_shifts": "The blank only adds HfO₂ to HfO₂, which should shift nothing, yet its vacuum step lies 0.26 ± 0.05 V from that of the stack with no layer, for an unknown cause. So the zero of these shifts is unsure by about that much, and those from the blank were mostly more negative than the measured ones.", "cells": 128, "threshold_shift_V": {"mean": -0.717, "standard_error": 0.08}, "added_thickness_angstrom": {"mean": 1.947, "standard_error": 0.022}, "slab_gap_r2SCAN_plus_HSE06_opening_eV": {"mean": 4.841, "standard_error": 0.049}, "energy_per_cation_from_crystalline_oxide_eV": {"mean": -0.582, "standard_error": 0.028}, "single_cells_shifts_V": [-1.28, -0.35, -1.25, -1.56, -0.77, 1.06, -0.2, -1.74, -2.09, -0.65, -1.4, -0.3, -1.14, -1.43, 0.7, -0.44, -0.71, -0.27, -0.33, 0.89, -1.77, -1.72, 1.18, -0.72, -0.35, 0.42, -1.66, -1.29, -1.28, -2.13, -1.15, -1.08, -1.7, -0.46, -1.76, -0.64, -1.18, -0.59, 0.19, -0.41, 0.44, 0.61, -1.32, 0.22, -1.14, 0.69, -0.46, -1.03, -0.54, -0.56, -1.22, -0.49, -1.17, -1.78, -0.66, -1.14, -2.97, -0.78, -0.25, -2.04, 0.26, 0.25, 0.45, -0.9, -0.8, 0.02, -0.39, -0.45, -1.76, -0.59, 0.1, 1.11, -0.09, -0.83, 0.39, -0.5, -2.28, -0.13, -1.45, -1.8, -1.69, 0.24, -1.05, -1.29, -0.38, -1.95, 0.46, -1.52, -0.33, -1.3, -1.3, -2.12, 0.7, 0.82, 0.89, -1.33, -0.16, 0.44, 0.99, -1.8, -2.15, -2.63, -0.64, -0.67, -1.34, -1.47, -2.37, -0.47, 0.4, -1.28, -1.14, -0.65, 0.24, -0.76, 0.08, -1.51, -1.37, -1.05, -0.49, -0.69, -0.05, -1.72, -0.87, -1.0, 1.33, -1.74, 1.11, -0.79], "report": "Means over 128 cells, each ± its standard error. Of its oxygens, 56% also bind Si and 51% Hf. Its depths have a standard deviation of 2.2 Å.\nSr: effective coordination number 5.2, with Sr–O bonds of 2.54 Å. Of its oxygens, 58% also bind Si and 53% Hf. Its depths have a standard deviation of 1.8 Å.\nAgainst the stack with no layer, Si–O–Si bridges change by −2.5 ± 0.2 a cell, and oxygens on just one Si by +5.1 ± 0.4. Against the blank, whose HfO₂ itself opens about two bridges, they change by −0.4 ± 0.2 and +1.0 ± 0.4.\nThickness added to the stack with no layer: +1.95 ± 0.02 Å. The melt was held 2.04 Å taller, by an assumed 28.1 Å³ for each added cation with its oxygen, so this thickness mostly repeats an input.\nGap of the whole slab: 4.84 ± 0.05 eV, against 5.09 in the blank. It is r²SCAN's mean of 3.82 eV, plus the 1.02 eV that HSE06 adds in 4 of the cells.\nIn r²SCAN the highest filled state lies 94% on O, with 21% in the two unmelted outer layers. In r²SCAN the lowest empty state lies 52% on O, 33% on Hf, 9% on Si, with 60% in the two unmelted outer layers. A state's shares are as our DFT code divides it among the atoms, and another division would give other shares.\nEnergy to take in a cation from MgO (space group 225, relaxed in r²SCAN in VASP) and SrO (space group 225, relaxed in r²SCAN in VASP): −0.58 ± 0.03 eV. It includes what the fast quench leaves in the glass.\nr²SCAN's root mean square force on the melted atoms was 0.21 eV/Å before it relaxed them. The largest force left in a cell has a median of 0.10 eV/Å, and is at most 1.32.", "run_times": ["melt and quench of 2 cells with the learned potential PET-MAD, 64 runs (160 atoms): 1,977 to 6,755 s each on 4 vCPUs (AMD EPYC, Intel Xeon).", "r²SCAN relaxation in our DFT code, 128 runs (160 atoms): 87 to 1,146 s each on 16 vCPUs (AMD EPYC, Intel Xeon).", "HSE06 single point in our DFT code, 4 runs (160 atoms): 406 to 487 s each on 16 vCPUs (AMD EPYC)."]}